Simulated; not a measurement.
{"formula": "Ba3B2Se6", "space_group": "C2/m", "property": "spin–orbit splittings at the band edges", "method": {"name": "r²SCAN with spin–orbit coupling", "program": "dft", "known_error": "In our tests on 11 semiconductors with no atom heavier than tellurium, r²SCAN's split-off energies were typically 5% under the measured ones (in Carrier and Wei, arXiv:cond-mat/0403409), while its gaps are usually too narrow, and its spin splittings have had only one test against measurement (Sakano et al., arXiv:1205.3005)."}, "notes": ["The bands, and so the gap, were made self-consistent with spin–orbit coupling, with no atom moved.", "The crystal has an inversion, which with time reversal keeps every level twofold, so no band's spins are split.", "Coordinates of k are in the reciprocal axes of the conventional cell.", "The remaining notes are on the crystal's structure and ground state.", "The gap in r²SCAN+rVV10 is typically 20 to 30% too narrow, by our tests."], "structure": {"cell": {"a": 7.555, "b": 6.951, "c": 12.631, "beta": 101.15}, "sites": [["Ba", "2a", 0, 0, 0], ["Ba", "4i", 0.165, 0, 0.3529], ["B", "4i", 0.2558, 0, 0.7625], ["Se", "4i", 0.3099, 0, 0.6143], ["Se", "8j", 0.1976, 0.2396, 0.8264]], "relaxed_in": "r²SCAN+rVV10", "starting_structure": "a calculated one from the Alexandria database"}, "values": {"r²SCAN_gap_without_the_coupling_eV": 2.13, "r²SCAN_gap_with_the_coupling_eV": 2.12, "valence_top_at": "zone-boundary point k = (1, 0, −0.5)", "conduction_bottom_at": "near k = (0, 0.17, 0)", "valence_spin_splitting_meV": 0, "valence_spin_splitting_coefficient_α_eV_Å": 0, "conduction_spin_splitting_meV": 0, "conduction_spin_splitting_coefficient_α_eV_Å": 0}, "ground_state": {"method": "r²SCAN+rVV10", "program": "dft", "energy_above_hull_meV_per_atom": 68, "magnetic_order": "none"}, "notes_on_the_results": {"notes": ["Without the coupling, neither edge is a threefold level that lies clear of the other bands, so no split-off energy is given."]}, "run_times": {"this_property": ["r²SCAN single point, 2 runs (11 atoms): 12 s (30 k-points) and 24 s (120 k-points) on 4 vCPUs (AMD EPYC).", "r²SCAN single point with band energies (11 atoms, 30 k-points, bands at 74 k-points): 10 s on 16 vCPUs (AMD EPYC).", "r²SCAN single point with band energies (11 atoms, 30 k-points, bands at 50 k-points): 26 s on 4 vCPUs (AMD EPYC).", "r²SCAN+SOC single point with band energies (11 atoms, 30 k-points, with a search for the band edges over many further k-points): 16 s on 16 vCPUs (AMD EPYC).", "Together these used 11 vCPU-minutes."]}}